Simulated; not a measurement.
{"formula": "FeIr6Ga5", "space_group": "Immm", "property": "magnetic moments under pressure", "method": {"name": "r²SCAN, from cells of slightly less and more volume with the shape and atoms relaxed, at 0 K", "program": "dft", "known_error": "In our tests of r²SCAN on three strongly magnetic metals, the net moment's fall with pressure was within 12% of the measured one in two of them, but three times too small in YFe₂, and in 29 crystals whose d ln m/d ln V was 1 or more, another meta-GGA found no magnetic order in half, and typically differed by a factor of two in the rest."}, "notes": ["The values leave out spin–orbit coupling.", "The remaining notes are on the crystal's structure and ground state.", "r²SCAN puts the magnetic metals Cr, Fe and Co too low in energy beside many of their compounds, so one that has been made can seem unstable, most of all where that element is among its competing phases.", "r²SCAN can give a metal moments that are too large, or that the real one lacks, and can choose the wrong order."], "caution": "Some of these results are doubtful; see the notes after them.", "structure": {"cell": {"a": 4.275, "b": 6.027, "c": 12.827}, "sites": [["Fe", "2a", 0, 0, 0], ["Ir", "4h", 0, 0.2478, 0.5], ["Ir", "8l", 0, 0.2514, 0.1676], ["Ga", "2d", 0.5, 0, 0.5], ["Ga", "4i", 0, 0, 0.3327], ["Ga", "4j", 0.5, 0, 0.1634]], "relaxed_in": "r²SCAN", "starting_structure": "a calculated one from the Alexandria database"}, "values": {"log_moment_slope_with_log_volume": 0.43, "hydrostatic_bulk_modulus_GPa": 248}, "ground_state": {"method": "r²SCAN", "program": "dft", "energy_above_hull_meV_per_atom": 7, "magnetic_order": "ferromagnetic"}, "notes_on_the_results": {"notes": ["With 2% less and more volume (steps of 0.02 in ln V), and the shape and atoms relaxed, in the same magnetic order, the pressure changes by +5.21 and −4.73 GPa, which is a bulk modulus of 248 GPa. Each 1% of volume changes a by 0.33%, b by 0.32% and c by 0.34%.", "The integral of the spin density's size, which is 0.40 μB per atom, changes by −0.84% when squeezed and by +0.88% when stretched, so d ln m/d ln V is 0.43. The net moment changes by −0.025 and +0.026 μB per formula unit.", "Its elastic constants didn't settle whether the structure is mechanically stable, and these results are for it with its symmetry kept."]}, "run_times": {"this_property": ["r²SCAN relaxation in a fixed cell, 8 runs (12 atoms, 540 k-points, spin-polarised): from 18 s (2 steps) to 53 s (3 steps) on 16 vCPUs, summing to 4.9 min."]}}